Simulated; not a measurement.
{"formula": "SrCu2O3", "space_group": "Cmmm", "property": "Bader charges", "method": {"name": "r²SCAN, with Bader's analysis of the density", "program": "our DFT code", "known_error": "In our tests on over 100 crystals, our DFT code's and VASP's mean charges of an element differed by 0.01 e in the median, and by about 0.3 e at most, in perchlorates, where our DFT code's match a calculation with all the electrons."}, "notes": ["Sites are numbered by element in the order of the structure's list, and are given only where an element's atoms differ by 0.05 e or more.", "A Bader charge is not an oxidation state: in a salt it's usually smaller, and in an alloy it also counts how the atoms share the space.", "Our own script averages the atoms' charges, and gives any maximum of the density on a bond between two like atoms of a non-metal or metalloid to those atoms.", "The remaining notes are on the crystal's structure and ground state.", "The measured crystal that matches it was made under high pressure, and may be only metastable at normal pressure.", "r²SCAN can choose the wrong magnetic order, or give one to a crystal that really has none."], "caution": "The crystal's structure or ground state is in some doubt; see the notes after the results.", "values": {"mean_charges_e": {"Sr": 1.6, "Cu": 1.05, "O": -1.23}, "charges_of_unlike_sites_e": {"O1": -1.31, "O2": -1.19}, "mean_basin_volumes_Å3": {"Sr": 15.8, "Cu": 12.2, "O": 13.0}}, "structure": {"cell": {"a": 3.919, "b": 11.526, "c": 3.504}, "sites": [["Sr", "2a", 0, 0, 0], ["Cu", "4j", 0, 0.3347, 0.5], ["O", "2c", 0.5, 0, 0.5], ["O", "4j", 0, 0.1704, 0.5]], "relaxed_in": "r²SCAN", "starting_structure": "a measured one from the Crystallography Open Database"}, "ground_state": {"method": "r²SCAN", "program": "our DFT code", "energy_above_hull_meV_per_atom": 8, "magnetic_order": "antiferromagnetic"}, "notes_on_the_results": {"notes": ["The remaining notes are on the crystal's structure and ground state.", "Without a U, the gap in r²SCAN of a compound with moments on an open d shell can be several times too narrow."]}, "run_times": {"this_property": ["Our DFT code, r²SCAN single point with Bader charges (12 atoms, 245 k-points, spin-polarised): 16 s on 16 vCPUs (AMD EPYC)."]}}